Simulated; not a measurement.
{"formula": "PbZrGeO5", "space_group": "C2/c", "property": "refractive index and optical absorption", "method": {"name": "r²SCAN by independent particles, moved to HSE06's gap, without excitons, local fields, phonons or spin–orbit coupling", "program": "dft", "known_error": "In our tests on 54 crystals with direct gaps over 1.2 eV, it missed the refractive index measured below the gap by 3% on average, while Abbe numbers were about a quarter too high, and absorption near the edge was often only half the measured."}, "notes": ["If p, d or f levels of Pb form a band edge, spin–orbit coupling mixes them, which can brighten a weak or forbidden transition, though not one that parity forbids, and can shrink the spread between polarisations.", "The onsets share the error of HSE06's gap. In our tests on 56 compounds of Tl, Pb or Bi, HSE06 without spin–orbit coupling missed the measured gap by 0.5 eV on average, and was usually too wide.", "Coordinates of k are in the reciprocal axes of the conventional cell.", "The remaining notes are on the crystal's structure and ground state.", "The gap in r²SCAN is typically 20 to 30% too narrow, by our tests.", "With spin–orbit coupling a gap in r²SCAN is usually too narrow, so it needn't be nearer the real one than the gap without."], "caution": "Some of these results are doubtful; see the notes after them.", "values": {"refractive_index_at_long_wavelengths": 2.04, "electronic_permittivity": 4.17, "refractive_index_at_589_nm": 2.09, "refractive_index_at_589_nm_by_polarisation": {"along a": 2.07, "perpendicular to the ab plane": 2.1, "along b": 2.11}, "birefringence_at_long_wavelengths": 0.043, "birefringence_at_589_nm": 0.044, "abbe_number": 29, "onset_of_direct_absorption_at_1_per_μm_eV": 4.67, "onset_above_band_gap_eV": 0.35, "onset_of_direct_absorption_at_10_per_μm_eV": 5.25, "direct_absorption_at_589_nm_per_μm": 0, "efficiency_of_an_ideal_solar_cell_0.5_μm_thick_by_direct_absorption_percent": 0.0}, "structure": {"cell": {"a": 7.042, "b": 9.435, "c": 7.589, "beta": 113.99}, "sites": [["Pb", "4e", 0, 0.3218, 0.25], ["Zr", "4a", 0, 0, 0], ["Ge", "4e", 0, 0.6823, 0.25], ["O", "4e", 0, 0.0758, 0.25], ["O", "8f", 0.0998, 0.2091, 0.6165], ["O", "8f", 0.1914, 0.4281, 0.9127]], "relaxed_in": "r²SCAN", "starting_structure": "a calculated one from the Alexandria database"}, "ground_state": {"method": "r²SCAN", "program": "dft", "energy_above_hull_meV_per_atom": 21, "magnetic_order": "none"}, "notes_on_the_results": {"notes": ["Every transition is moved up by 0.79 eV, which makes the least direct gap 4.51 eV, as in HSE06. The band gap in HSE06 is 4.32 eV, and without phonons nothing is absorbed between the two.", "The transition across r²SCAN's least direct gap, at a point near k = (0.27, 0, −0.38), is weak: its Kane energy 2|p|²/m is 0.17 eV, as a mean over polarisations. The first transition at that point whose mean Kane energy is 1 eV or more lies 1.44 eV higher.", "Some polarisation reaches 1 per μm at 4.56 eV, and at 5.16 eV all of them do, a spread of 0.59 eV. The first polarisation lies along b and the last nearly perpendicular to the ab plane, 90° apart.", "Up to 12 eV, the mean ε₂, smoothed by 0.1 eV, has a peak of 7.0 at 6.5 eV.", "Spin–orbit coupling, which is left out, narrows the least direct gap by 0.28 eV, and may move the onsets by as much."]}, "run_times": {"this_property": ["HSE06 single point with band energies (16 atoms, 24 k-points, bands at 4 k-points): 20 s on 16 vCPUs (Intel Xeon).", "r²SCAN single point with independent-particle optics (16 atoms, 84 k-points, 130 bands, k·p interpolation between the k-points): 69 s on 4 vCPUs (Intel Xeon).", "r²SCAN single point with independent-particle optics (16 atoms, 84 k-points, 1 k-point for the optics, 39 empty bands): 29 s on 4 vCPUs (Intel Xeon).", "Together these used 12 vCPU-minutes."]}}